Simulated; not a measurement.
{"formula": "K2LiMn(CO3)(PO4)", "space_group": "P2_1/m", "property": "orbital make-up of the electronic states", "method": {"name": "r²SCAN+U (U = 1.7 eV on Mn), with Löwdin's projections of the states", "program": "our DFT code", "known_error": "In our tests on eleven compounds of Cr to Ni, VASP's U, which acts on other orbitals than our DFT code's, gave the d states 1 to 9 points more of the valence edge, in one made the lowest empty state another band's, and moved the d states' centre up by up to 0.4 eV and the anion's p down by up to 0.6 in the five where those were compared, while another choice of orbitals often changes a share by 10 to 60% of itself."}, "notes": ["Our DFT code projects the states on free atoms' orbitals, made orthogonal by Löwdin's method, and our own script averages over energy, so counts and shares are approximate.", "A shell's centre is the mean energy of the middle 80% of its filled states, over all its element's atoms, and its marks are the means around their 10% and 90% points. Its count includes its share of the bonds, so a formally empty shell has one too.", "What a shell has below the lowest energy that is counted, as in the 2s bands of N, O and F, is left out, so its count can be short.", "Energies are from the valence-band top, and states are counted down to −12 eV, or −17 for K 3p. A shell may have gaps between its marks, so its centre is a mean and needn't be a level. Weight in a distant band can pull a mark far out, and the centre too.", "The U lowers the filled states of the shell that it acts on and raises the empty ones, so these figures depend on its size.", "The shares of the highest filled and the lowest empty state are means over any states that are degenerate with them. Those within 0.3 eV can differ, since a flatter band nearby can outweigh that state.", "The remaining notes are on the crystal's structure and ground state.", "In our tests on oxides of divalent Mn or Ni, the gap in r²SCAN with a U was mostly too narrow, by up to 1.8 eV.", "r²SCAN+U can choose the wrong magnetic order, or give one to a crystal that really has none."], "caution": "Some of these results are doubtful; see the notes after them.", "values": {"filled_shells": {"K 3p": {"electrons_per_atom": 6.0, "centre_eV": -12.38, "lower_mark_eV": -12.7, "upper_mark_eV": -12.2}, "Mn 3d": {"electrons_per_atom": 5.2, "centre_eV": -2.09, "lower_mark_eV": -4.6, "upper_mark_eV": -0.3}, "C 2p": {"electrons_per_atom": 1.4, "centre_eV": -6.94, "lower_mark_eV": -7.4, "upper_mark_eV": -6.7}, "P 3p": {"electrons_per_atom": 1.1, "centre_eV": -5.47, "lower_mark_eV": -6.2, "upper_mark_eV": -3.0}, "O 2p": {"electrons_per_atom": 5.0, "centre_eV": -3.6, "lower_mark_eV": -7.4, "upper_mark_eV": -1.2}}, "shares_within_0.3_eV_of_the_valence_band_top_percent": {"O 2p": 49, "Mn 3d": 46, "P 3p": 1, "the rest": 4}, "shares_within_0.3_eV_of_the_conduction_band_bottom_percent": {"O 2p": 2, "C 2p": 1, "the rest": 96}, "shares_of_the_highest_filled_state_percent": {"O 2p": 51, "Mn 3d": 45, "the rest": 4}, "shares_of_the_lowest_empty_state_percent": {"O 2p": 1, "the rest": 99}}, "structure": {"cell": {"a": 5.26, "b": 6.952, "c": 9.921, "beta": 91.9}, "sites": [["K", "4f", 0.2494, 0.0162, 0.239], ["Li", "2e", 0.8112, 0.25, 0.5041], ["Mn", "2e", 0.2672, 0.25, 0.8744], ["C", "2e", 0.2556, 0.25, 0.568], ["P", "2e", 0.7864, 0.25, 0.0776], ["O", "2e", 0.0747, 0.25, 0.0483], ["O", "2e", 0.098, 0.25, 0.6662], ["O", "2e", 0.1571, 0.25, 0.4474], ["O", "2e", 0.4967, 0.25, 0.5911], ["O", "2e", 0.6416, 0.25, 0.9395], ["O", "4f", 0.2729, 0.5683, 0.8399]], "relaxed_in": "r²SCAN+U (U = 1.7 eV on Mn)", "starting_structure": "a calculated one from the Materials Project"}, "ground_state": {"method": "r²SCAN+U", "program": "our DFT code", "energy_above_hull_meV_per_atom": 72, "magnetic_order": "antiferromagnetic"}, "notes_on_the_results": {"notes": ["The highest energy at which K 3p holds most of the states is −12.13 eV, and the next band begins 2.95 eV above that.", "The rest of the states lies in shells that aren't named, such as most elements' outer s, or in no orbital, as between the atoms. At the conduction-band bottom it is so large that the named shells are a poor description. Most metals' empty p shells aren't projected on, so their neighbours' counts and shares take in part of that weight."]}, "run_times": {"this_property": ["Our DFT code, r²SCAN+U single point with density of states (52 atoms, 3×3×3 k-mesh, 294-point k-mesh for the density of states, spin-polarised): 8.5 min on 16 vCPUs (Intel Xeon)."]}}